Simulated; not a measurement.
{"material": "amorphous Hf₃₉Al₂₆Ba₂₁Y₁₄ oxide", "family": "amorphous high-κ oxides", "design": {"base": "Hf", "second": "Al", "second_percent": 26, "third": "Y", "third_percent": 14, "fourth": "Ba", "fourth_percent": 21, "nitrogen": 0}, "nominal_atomic_percent": {"Al": 10.04, "Ba": 8.11, "Hf": 15.06, "O": 61.39, "Y": 5.41}, "method": "One cell of this glass, which learned potentials quenched from the melt and DFT then relaxed. One cell's values scatter about the glass's. Springs kept the hot anions from pairing. So fast a quench leaves more disorder than a real glass has, and the composition may really crystallise or unmix. VASP then calculated the cells in r²SCAN+rVV10 at one k-point, without spin. A cell counts as relaxed if no force is over 0.15 eV/Å. A learned potential proposes how the ions follow a strain or a field, and directions in which it slides are pinned. That can leave one cell's modulus a fifth too high. The moduli are Voigt's averages, an upper bound. Neighbours are counted within 1.32 times the cation's usual distance to its three nearest anions, and their means are over the cations. The mean bond length averages each kind of bond's median. The formation energy is from the elements' crystals and molecules, whose runs had their own cutoff and k-meshes, with no correction. The electrons' responses are plain r²SCAN's. The spectrum is of independent electrons on a finer mesh, with the empty bands raised by HSE06's shift. Tauc's line is fitted where α is 30,000 to 200,000 per cm, and no gap is given where it ends well below the cells' lowest transitions. The index is at 633 nm, from ε∞ in a finite field, with that spectrum's dispersion.", "check_against_measurements": {"summary": "Against measurements on dense films and bulk glasses of oxides and oxynitrides, this method's mean error, and its root-mean-square error in a change, were: density 1% low and 5% (45 cases); Young's modulus 18% low and 21% (29 cases); index 1% high and 3% (34 cases); dielectric constant κ 3% low and 37% (76 cases); Tauc gap 13% low and 23% (31 cases, and 1 with no value). Over amorphous materials of all sorts, they were 1% high and 2% for 50 bond lengths, and 1% high and 13% for 53 coordination numbers. No formation energy or thermal conductivity was compared.", "properties": {"density": {"bar": "met", "least_change_taken_as_resolved": "12%"}, "Young's modulus": {"bar": "missed, with an error in a change of 21% (23% among films), against a bar of 11% and 64% for predicting no change", "least_change_taken_as_resolved": "26%"}, "refractive index": {"bar": "missed, with an error in a change of 4.1% among films, against a bar of 3.5% and 19% for predicting no change", "least_change_taken_as_resolved": "7%"}, "dielectric constant κ": {"bar": "missed, with an error in a change of 37% (45% among films), against a bar of 15% and 90% for predicting no change", "least_change_taken_as_resolved": "57%"}, "Tauc gap": {"bar": "missed, with an error in a change of 23%, against a bar of 9% and 39% for predicting no change", "least_change_taken_as_resolved": "26%"}, "mean bond length": {"bar": "missed, with an error in a change of 2.7% among films, against a bar of 2% and 22% for predicting no change", "least_change_taken_as_resolved": "4%"}, "mean coordination number": {"bar": "missed, with an error in a change of 13% (15% among films), against a bar of 10% and 69% for predicting no change", "least_change_taken_as_resolved": "17%"}}}, "atoms_in_the_cell": {"Al": 11, "Ba": 8, "Hf": 15, "O": 62, "Y": 5}, "density_g_per_cm3": 6.322, "youngs_modulus_gpa": 86.934, "mean_coordination": 5.769, "mean_bond_length_angstrom": 2.228, "formation_energy_ev_per_atom": -3.527, "bulk_modulus_gpa": 79.821, "shear_modulus_gpa": 32.967, "failures": [], "structure_from_the_learned_potential": {"cubic_cell_side_angstrom": 11.34, "positions_angstrom": {"Al": [[6.094, 8.97, 2.591], [1.926, 10.436, 11.026], [7.495, 6.692, 1.068], [10.455, 2.361, 2.709], [4.671, 2.193, 2.118], [10.815, 3.15, 5.677], [7.204, 8.572, 9.71], [8.052, 10.252, 7.803], [8.566, 0.421, 10.157], [3.446, 6.125, 6.104], [9.363, 7.995, 6.894]], "Ba": [[9.591, 7.537, 3.533], [2.427, 7.827, 2.339], [2.251, 3.926, 3.754], [5.978, 7.997, 6.34], [3.585, 11.092, 3.698], [10.624, 8.399, 10.821], [11.014, 11.23, 4.847], [4.332, 0.306, 7.66]], "Hf": [[1.546, 8.94, 6.448], [3.08, 2.235, 10.35], [4.389, 5.046, 0.199], [0.443, 6.058, 7.405], [6.441, 2.523, 10.666], [8.19, 5.18, 6.346], [11.334, 0.611, 8.489], [3.611, 7.932, 9.109], [1.319, 5.643, 10.451], [11.211, 0.626, 0.431], [9.682, 4.229, 0.758], [8.304, 11.192, 1.843], [8.449, 2.113, 7.417], [2.144, 3.101, 7.273], [7.624, 10.768, 4.915]], "O": [[3.137, 1.997, 2.878], [3.373, 6.466, 10.519], [6.976, 5.819, 7.808], [6.148, 5.61, 0.973], [0.934, 10.066, 1.091], [3.668, 5.435, 2.005], [2.032, 0.858, 0.055], [10.558, 5.197, 10.53], [5.647, 3.305, 3.082], [1.871, 6.838, 6.149], [9.065, 6.009, 1.499], [7.55, 1.06, 0.289], [6.628, 10.695, 6.833], [8.49, 7.071, 5.66], [8.862, 9.971, 3.471], [7.387, 10.342, 9.714], [9.223, 0.13, 8.328], [11.197, 2.804, 1.165], [8.262, 8.491, 8.27], [1.28, 7.247, 8.975], [6.828, 3.095, 6.632], [4.525, 9.083, 1.839], [3.307, 9.121, 7.439], [5.034, 0.542, 1.695], [10.228, 1.424, 10.196], [7.875, 7.381, 10.807], [5.511, 8.394, 9.423], [4.681, 2.979, 0.501], [6.964, 7.422, 2.627], [0.015, 2.446, 4.167], [4.824, 1.083, 10.161], [0.872, 6.776, 0.666], [2.493, 4.048, 11.017], [4.288, 6.667, 4.687], [3.787, 2.906, 8.484], [9.789, 6.336, 7.778], [1.615, 1.764, 8.89], [3.471, 4.375, 6.239], [5.739, 4.284, 9.882], [4.21, 6.506, 7.662], [0.673, 10.599, 7.179], [8.979, 3.916, 7.968], [1.686, 9.479, 4.606], [0.653, 4.343, 6.134], [8.471, 1.165, 5.586], [7.04, 9.742, 1.29], [7.424, 1.7, 9.121], [9.518, 10.729, 0.151], [11.071, 8.014, 6.48], [7.32, 0.773, 3.342], [9.007, 3.3, 2.551], [10.724, 1.947, 6.969], [8.915, 9.699, 6.216], [0.515, 10.636, 9.969], [2.523, 1.624, 6.098], [9.287, 3.839, 5.311], [3.297, 9.604, 10.414], [1.28, 4.67, 8.577], [10.254, 0.67, 2.288], [6.033, 9.675, 4.214], [6.931, 5.049, 4.816], [8.138, 3.78, 11.015]], "Y": [[8.446, 5.388, 9.432], [5.273, 4.378, 7.734], [5.262, 10.535, 0.121], [5.561, 5.569, 3.235], [7.479, 2.859, 4.223]]}}, "structure_relaxed_by_dft": {"cubic_cell_side_angstrom": 11.311, "positions_angstrom": {"Al": [[6.095, 8.93, 2.594], [1.903, 10.403, 11.001], [7.497, 6.684, 1.094], [10.404, 2.398, 2.695], [4.666, 2.186, 2.083], [10.748, 3.169, 5.669], [7.189, 8.539, 9.7], [8.061, 10.207, 7.8], [8.552, 0.422, 10.141], [3.412, 6.122, 6.084], [9.347, 7.987, 6.872]], "Ba": [[9.729, 7.593, 3.468], [2.455, 7.781, 2.335], [2.229, 3.911, 3.714], [5.929, 7.996, 6.353], [3.613, 11.054, 3.693], [10.583, 8.335, 10.799], [11.046, 11.262, 4.83], [4.423, 0.42, 7.573]], "Hf": [[1.569, 8.944, 6.444], [3.085, 2.219, 10.309], [4.414, 5.036, 0.184], [0.431, 6.071, 7.409], [6.449, 2.516, 10.634], [8.221, 5.258, 6.311], [11.309, 0.626, 8.462], [3.586, 7.909, 9.099], [1.331, 5.611, 10.446], [11.181, 0.63, 0.436], [9.687, 4.261, 0.75], [8.275, 11.172, 1.84], [8.352, 2.039, 7.363], [2.101, 3.12, 7.255], [7.643, 10.724, 4.903]], "O": [[3.125, 1.983, 2.836], [3.36, 6.465, 10.531], [6.928, 5.834, 7.732], [6.169, 5.585, 0.968], [0.918, 10.028, 1.1], [3.697, 5.405, 1.995], [2.019, 0.853, 0.05], [10.501, 5.217, 10.451], [5.631, 3.298, 3.051], [1.838, 6.838, 6.128], [9.084, 6.039, 1.512], [7.543, 1.067, 0.304], [6.665, 10.686, 6.811], [8.534, 7.099, 5.558], [8.883, 9.948, 3.455], [7.387, 10.303, 9.69], [9.223, 0.122, 8.307], [11.183, 2.844, 1.17], [8.244, 8.443, 8.254], [1.294, 7.232, 9.006], [6.603, 2.712, 6.601], [4.529, 9.046, 1.834], [3.336, 9.115, 7.415], [5.03, 0.538, 1.657], [10.198, 1.437, 10.183], [7.86, 7.345, 10.786], [5.494, 8.362, 9.428], [4.693, 2.972, 0.468], [6.965, 7.386, 2.657], [11.305, 2.491, 4.155], [4.805, 1.066, 10.105], [0.83, 6.659, 0.75], [2.517, 4.035, 10.987], [4.259, 6.681, 4.672], [3.766, 2.941, 8.453], [9.72, 6.278, 7.706], [1.619, 1.771, 8.865], [3.426, 4.372, 6.189], [5.807, 4.286, 9.801], [4.167, 6.481, 7.651], [0.698, 10.609, 7.148], [8.758, 3.878, 7.911], [1.678, 9.446, 4.585], [0.596, 4.39, 6.118], [8.564, 1.134, 5.521], [7.037, 9.695, 1.288], [7.412, 1.638, 9.122], [9.494, 10.692, 0.156], [11.071, 8.033, 6.616], [7.261, 0.75, 3.349], [8.958, 3.336, 2.545], [10.713, 1.996, 6.982], [8.93, 9.67, 6.216], [0.498, 10.609, 9.942], [2.481, 1.649, 6.057], [9.196, 3.813, 5.309], [3.272, 9.561, 10.402], [1.274, 4.663, 8.569], [10.204, 0.71, 2.276], [6.035, 9.637, 4.214], [6.757, 4.971, 4.993], [8.127, 3.761, 11.019]], "Y": [[8.309, 5.34, 9.417], [5.289, 4.317, 7.598], [5.244, 10.484, 0.091], [5.554, 5.553, 3.254], [7.419, 2.824, 4.232]]}}, "run_times": ["melt and quench on the learned potential PET-MAD-S 1.6 (with VASP's single points, to correct its pressure), 6 runs (96 to 101 atoms): 6,519 to 8,023 s each on 4 vCPUs (AMD EPYC).", "r²SCAN+rVV10 relaxation in VASP, 6 runs (96 to 101 atoms): 457 to 1,243 s each on 16 vCPUs (AMD EPYC, Intel Xeon).", "r²SCAN response to a field in VASP, 4 runs (96 to 101 atoms): 1,856 to 2,428 s each on 16 vCPUs (AMD EPYC).", "r²SCAN+rVV10 force constants in VASP, 4 runs (96 to 101 atoms): 488 to 931 s each on 16 vCPUs (AMD EPYC, Intel Xeon).", "r²SCAN+rVV10 elastic constants in VASP, 6 runs (96 to 101 atoms): 874 to 1,588 s each on 16 vCPUs (AMD EPYC).", "HSE06 levels in VASP, 4 runs (96 to 101 atoms): 303 to 387 s each on 16 vCPUs (AMD EPYC).", "r²SCAN optical spectrum in VASP, 4 runs (96 to 101 atoms): 730 to 919 s each on 16 vCPUs (AMD EPYC, Intel Xeon)."]}